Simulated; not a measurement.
{"material": "amorphous Zr₈₅La₁₅ oxynitride with 30% N", "nominal_atomic_percent": {"La": 5.61, "N": 18.78, "O": 43.82, "Zr": 31.79}, "how_its_cells_were_made": "The learned potential PET-MAD-S 1.6 cooled 6 melts of about 100 atoms (starting temperature 3800 to 4100 K) at 83 to 270 K/ps, with its pressure corrected to DFT's, to 45% of their starting temperature, and then to 300 K in a few ps. VASP, in r²SCAN+rVV10 without spin, then relaxed each glass's atoms and volume at 0 K. Springs kept the hot anions from pairing. So fast a quench leaves more disorder than a real glass has, and the composition may really crystallise or unmix.", "cell": "Number 4 of 6. One cell's values scatter about the glass's.", "atoms_in_the_cell": {"La": 6, "N": 18, "O": 44, "Zr": 31}, "structure": {"method": "A learned potential's quench, last relaxed in r²SCAN+rVV10 by our DFT code.", "cubic_cell_side_angstrom": 11.1, "positions_angstrom": {"La": [[7.8, 10.93, 2.23], [10.71, 4.98, 10.31], [2.88, 3.5, 9.21], [3.34, 0.38, 7.02], [7.77, 0.21, 8.37], [4.44, 6.73, 3.46]], "N": [[6.21, 7.58, 4.86], [7.94, 9.89, 6.28], [10.69, 1.86, 4.76], [3.38, 0.67, 10.34], [10.83, 8.47, 6.16], [8.99, 3.77, 6.23], [1.36, 5.99, 0.87], [3.68, 8.67, 10.27], [9.36, 7.01, 3.5], [3.51, 3.48, 0.7], [4.26, 1.23, 1.92], [1.31, 0.28, 8.57], [6.44, 7.65, 10.27], [1.89, 3.25, 5.6], [8.45, 4.37, 3.49], [6.7, 1.77, 0.95], [6.75, 4.57, 0.73], [0.26, 5.01, 3.52]], "O": [[3.21, 4.54, 3.45], [10.01, 0.89, 7.18], [5.33, 7.79, 7.35], [4.11, 5.45, 5.63], [6.63, 7.23, 2.11], [9.29, 10.15, 3.96], [3.93, 8.77, 2.42], [0.5, 8.86, 3.17], [9.36, 9.56, 1.03], [0.86, 0.22, 0.19], [6.18, 4.07, 6.18], [1.92, 0.05, 2.72], [9.55, 3.68, 1.02], [10.06, 0.95, 1.97], [5.55, 3.24, 3.82], [5.7, 10.22, 1.42], [4.35, 6.46, 0.83], [6.02, 10.62, 4.09], [1.14, 2.55, 2.53], [4.04, 2.58, 7.33], [8.26, 1.65, 3.7], [8.73, 4.13, 9.37], [9.76, 9.84, 9.05], [2.07, 7.16, 6.21], [9.66, 6.67, 0.78], [6.59, 5.37, 8.34], [4.04, 5.45, 9.57], [6.37, 10.37, 9.97], [1.1, 2.88, 10.91], [3.63, 1.3, 4.79], [0.38, 3.1, 8.48], [1.29, 10.78, 5.71], [0.15, 5.29, 6.37], [8.32, 6.57, 6.11], [5.3, 10.41, 7.53], [6.76, 2.33, 9.2], [10.2, 6.98, 9.1], [0.66, 8.79, 0.16], [3.64, 9.53, 5.08], [1.31, 8.77, 8.48], [1.57, 5.82, 9.07], [2.01, 7.01, 3.72], [9.21, 1.4, 10.12], [7.44, 1.65, 6.33]], "Zr": [[8.15, 5.9, 2.0], [1.55, 1.46, 4.32], [2.01, 4.32, 1.88], [1.65, 8.74, 4.94], [9.59, 5.43, 4.9], [7.38, 3.15, 4.77], [5.39, 8.27, 0.9], [2.76, 6.72, 10.59], [6.09, 6.23, 6.39], [2.47, 1.48, 0.98], [0.04, 1.51, 9.75], [5.31, 0.56, 0.0], [11.1, 10.33, 1.84], [8.97, 0.55, 5.34], [5.93, 5.69, 10.26], [5.31, 8.85, 9.02], [4.14, 3.33, 5.45], [2.02, 10.06, 10.05], [11.09, 10.21, 7.46], [4.23, 10.65, 3.17], [5.88, 9.38, 5.73], [0.16, 6.89, 2.48], [7.98, 2.94, 10.94], [7.53, 3.63, 7.81], [10.93, 3.06, 6.52], [0.57, 7.03, 7.63], [8.93, 8.4, 5.19], [9.91, 8.43, 10.51], [5.29, 3.12, 1.78], [1.83, 5.34, 5.04], [10.05, 2.79, 2.85]]}}, "density": {"method": "The volume that VASP's r²SCAN+rVV10 gave after the learned potential's quench.", "known_error": "It was 4% from the measured density (root mean square) in 45 oxide glasses and dense films.", "g_per_cm3": 5.61}, "thermal_conductivity": {"method": "Calculated by the harmonic theory of Allen and Feldman, in r²SCAN+rVV10 without spin, by our plane-wave PAW DFT code. That relaxed the cell's atoms again at its volume, to 0.003 eV/Å, and found its force constants by perturbation theory, at 500 eV and Γ. They were interpolated to 4×4×4 wavevectors, with the long-ranged forces of the Born charges. A mode's diffusivity sums its couplings to the others by the heat flux, and we gave that sum's delta function a Gaussian's standard deviation of 1.1 meV, which is four spacings of the lower half of the modes. The modes have Bose–Einstein statistics, and the structure is frozen at every temperature. Anharmonicity, the long free paths of sound waves, any electrons' heat and a film's interfaces are left out.", "known_error": "It usually reads low, and it failed its check on films. For about 55 bulk oxide glasses at room temperature, it gave a median 0.8 of the measured value, and 0.65 to 1.1 for eight in ten. About a quarter of those were measured as diffusivities, which we multiplied by our own heat capacities. For 19 oxide and nitride films the median was 0.8 too, but that range was 0.5 to 1.6, and it predicted the changes between one laboratory's films no better than assuming none. In–Zn and In–Ga–Zn oxides read 0.45 to 0.75, and no oxide of Hf or Zr could be checked. Other temperatures are nearly unchecked, and the cold values can be much lower still, as Si₃N₄'s was at 100 K.", "at_300_k_w_per_m_k": 0.887, "along_x_y_and_z_at_300_k_w_per_m_k": [0.783, 0.96, 0.918], "by_temperature_w_per_m_k": {"100 K": 0.437, "150 K": 0.614, "200 K": 0.74, "250 K": 0.827, "300 K": 0.887, "400 K": 0.959, "500 K": 0.998, "600 K": 1.02}}, "dielectric_response": {"method": "Perturbation theory in r²SCAN+rVV10 by our DFT code, on a shifted 2×2×2 mesh, with the ions' part from the harmonic modes at Γ. One soft mode can dominate that part in a cell.", "known_error": "These weren't themselves checked against measurements. In 356 oxide cells both constants were a median 2% above those of a method in VASP, whose static constant erred by about 25% against measured oxides. That one was 1.6 to 1.8 times too high for five of nine films with much La or Zr, and only 0.4 to 0.6 of the four highest measured constants, those of Nb₂O₅, SrTa₂O₆, LaLuO₃ and a bismuth borate.", "electronic_dielectric_constant": 5.52, "static_dielectric_constant": 27.7, "mean_born_charges_e": {"La": 4.38, "N": -3.35, "O": -2.72, "Zr": 4.96}}, "notes_on_the_results": {"remarks": ["1 of the 6 melts showed Bragg peaks at first, and ended amorphous only when cooled again, faster."]}, "run_times": ["r²SCAN+rVV10 relaxation, perturbation theory with a field and Allen–Feldman sums in our DFT code (99 atoms): 594 s on 16 vCPUs (AMD EPYC)."]}